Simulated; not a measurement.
{"formula": "CeIr2Zn20", "space_group": "Fd-3m", "property": "magnetic moments under pressure", "method": {"name": "r²SCAN, from cells of slightly less and more volume with the shape and atoms relaxed, at 0 K", "program": "dft", "known_error": "In our tests of r²SCAN on three strongly magnetic metals, the net moment's fall with pressure was within 12% of the measured one in two of them, but three times too small in YFe₂, and in 29 crystals whose d ln m/d ln V was 1 or more, another meta-GGA found no magnetic order in half, and typically differed by a factor of two in the rest."}, "notes": ["The values leave out spin–orbit coupling.", "The remaining notes are on the crystal's structure and ground state.", "r²SCAN leaves the 4f electron of trivalent Ce at the Fermi level, which can make an insulator a metal. A partly filled 4f shell has several states in r²SCAN, and a calculation can end in one that is up to 0.1 eV per atom above the lowest.", "r²SCAN can give a metal moments that are too large, or that the real one lacks, and can choose the wrong order."], "caution": "The crystal's structure or ground state is in some doubt; see the notes after the results.", "structure": {"origin_choice": 2, "cell": {"a": 14.134}, "sites": [["Ce", "8a", 0.125, 0.125, 0.125], ["Ir", "16d", 0.5, 0.5, 0.5], ["Zn", "16c", 0, 0, 0], ["Zn", "48f", 0.4864, 0.125, 0.125], ["Zn", "96g", 0.0596, 0.0596, 0.3242]], "relaxed_in": "r²SCAN", "starting_structure": "a calculated one from the Materials Project"}, "values": {"log_moment_slope_with_log_volume": null, "hydrostatic_bulk_modulus_GPa": 107}, "ground_state": {"method": "r²SCAN", "program": "dft", "energy_above_hull_meV_per_atom": 9, "magnetic_order": "ferromagnetic", "kind_of_order_is_decided_in_this_method": false}, "notes_on_the_results": {"notes": ["With 2% less and more volume (steps of 0.02 in ln V), and the shape and atoms relaxed, in the same magnetic order, the pressure changes by +2.25 and −2.04 GPa, which is a bulk modulus of 107 GPa.", "The moments are too weak for a slope, at 0.044 μB per atom. From the squeezed cell to the stretched one, the integral of the spin density's size is 0.042, 0.044 and 0.045 μB per atom.", "The remaining notes are on the crystal's structure and ground state.", "The magnetic order is undecided, since the lowest states are too close to rank with confidence.", "Spin–orbit coupling takes the ground state's density of states at the Fermi level from 0.34 to 0.41 per eV per atom.", "Spin–orbit coupling takes the ground state's largest spin moment from 0.69 to 0.29 μB."]}, "run_times": {"this_property": ["r²SCAN relaxation in a fixed cell, 3 runs (46 atoms, 5×5×5 k-mesh, spin-polarised, 3 steps): 4.4 to 9.4 min each on 16 vCPUs, summing to 22 min."]}}